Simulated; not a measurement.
{"formula": "K2In2RuO6", "space_group": "C2/m", "property": "magnetic ground state among collinear orders", "method": {"name": "r²SCAN", "program": "dft", "known_error": "On insulators without a U in our tests, it told rightly whether a magnet has a net moment or is an antiferromagnet in 124 of 135, missed measured ordered moments by 0.4 μB on average, and gave an order to 9 of 22 that really have none. Its competing phases and elements may have used any of our builds. Put on one zero, their energies agreed within 0.13 meV per atom in nine of ten, but about one magnetic run in fifty ended in another state."}, "notes": ["The moments are spins alone, and a site's is that within a sphere whose radius is about 0.4 of its atom's shortest bond. That holds only a third to three quarters of a 4d or 5d ion's spin.", "A label such as O1 counts that element's sites, in the structure's order."], "caution": "Some of these results are doubtful; see the notes after them.", "structure": {"cell": {"a": 5.615, "b": 9.552, "c": 6.437, "beta": 106.62}, "sites": [["K", "4g", 0, 0.1677, 0], ["In", "4h", 0, 0.3356, 0.5], ["Ru", "2c", 0, 0, 0.5], ["O", "4i", 0.2516, 0, 0.326], ["O", "8j", 0.2113, 0.1556, 0.6725]], "relaxed_in": "r²SCAN", "starting_structure": "a calculated one from the Alexandria database"}, "values": {"magnetic_order": "ferromagnetic", "kind_of_order_is_decided_in_this_method": false, "net_moment_μB_per_formula_unit": 2.0, "magnetisation_T": 0.14, "site_moments_μB": {"Ru": 1.21, "O1": 0.04, "O2": [0.09, 0.04]}, "list_of_orders_from_another_structure_or_filling": [{"order": "spins opposed in none of the Ru–Ru pairs at 5.54 Å and all at 6.44 Å", "energy_meV_per_magnetic_atom": 0.0}, {"order": "parallel spins", "energy_meV_per_magnetic_atom": 0}, {"order": "spins opposed in half of the Ru–Ru pairs at 5.54 Å and none at 6.44 Å", "energy_meV_per_magnetic_atom": 13.8}, {"order": "spins opposed in half of the Ru–Ru pairs at 5.54 Å and half at 6.44 Å", "energy_meV_per_magnetic_atom": 14.0}, {"order": "spins opposed in all of the Ru–Ru pairs at 5.54 Å and all at 6.44 Å", "energy_meV_per_magnetic_atom": 55}]}, "ground_state": {"method": "r²SCAN", "program": "dft", "energy_above_hull_meV_per_atom": 32}, "notes_on_the_results": {"notes": ["By their coarse meshes of k-points, the list's energies can be several meV off.", "The runs in the list of orders had another structure, spin state or filling of the orbitals than the ground state, so their energies don't measure the coupling of its spins.", "The magnetic order is undecided, since an order that lay near or below parallel spins in rougher runs has no final run on this structure. The values are for the lowest that has one.", "This is the lowest state found from eight collinear starts. The list's distances and energies, per Ru, are from rougher runs with fewer k-points, on the structure to which parallel spins first relaxed. With the two compared states relaxed and with the full k-points, the best other state (spins opposed in half of the pairs at 5.54 Å and all at 6.44 Å) lies 10.2 meV per Ru higher. The gap depends on the magnetic order: on the k-points of the final runs in r²SCAN, an order with opposed spins at +10.2 meV per Ru has a gap about 0.4 eV wider than the given order's. The list leaves out further states, from +14.1 up.", "Parallel spins gain 30 meV per Ru by a distortion that changes the crystal's symmetry, to which an opposed order led.", "A distortion to a lower symmetry strains the crystal by up to 0.9% and shifts atoms by up to 0.02 Å, which is averaged out in the structure that is given. Before that averaging, Ru has 6 O (2 at 2.00, 2 at 2.04 and 2 at 2.05 Å).", "Another order, which lay level with parallel spins in the rougher runs, has no final run on this state's structure. So their lead may be smaller.", "Without a U, the gap in r²SCAN of a compound with moments on an open d shell can be several times too narrow.", "The ground state leaves out spin–orbit coupling, which is strong on Ru, and can change or remove the moments, and with them the order and any gap."]}}